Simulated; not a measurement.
{"formula": "BaAg2Te2", "space_group": "I4/mmm", "property": "orbital make-up of the electronic states", "method": {"name": "r²SCAN+rVV10, with Löwdin's projections of the states", "program": "our DFT code", "known_error": "In our tests on 61 crystals, our DFT code and VASP agreed within 0.05 eV on a centre and 1 point on a share nine times in ten, but another choice of orbitals often changes a share by 10 to 60% of itself, and typically moves a centre by 0.1 eV, or by 0.3 for an early metal's d and 0.7 for a metal's p."}, "notes": ["Our DFT code projects the states on free atoms' orbitals, made orthogonal by Löwdin's method, and our own script averages over energy, so counts and shares are approximate.", "A shell's centre is the mean energy of the middle 80% of its filled states, over all its element's atoms, and its marks are the means around their 10% and 90% points. Its count includes its share of the bonds, so a formally empty shell has one too.", "Energies are from the valence-band top, and states are counted down to −12 eV, or −17 for Ba 5p, Te 5s and Te 5p. A shell may have gaps between its marks, so its centre is a mean and needn't be a level. Weight in a distant band can pull a mark far out, and the centre too.", "The shares of the highest filled and the lowest empty state are means over any states that are degenerate with them. Those within 0.3 eV can differ, since a flatter band nearby can outweigh that state.", "The rest of the states lies in shells that aren't named, such as most elements' outer s, or in no orbital, as between the atoms. Most metals' empty p shells aren't projected on, so their neighbours' counts and shares take in part of that weight.", "The empty d shell of Ba is projected on for the shares, and not for the counts.", "The d shell of Ba is wide enough to take in part of the neighbours' states, so its weight in the filled states can be too high.", "These states are calculated without spin–orbit coupling, which would split Ba 5p and Te 5p.", "The remaining notes are on the crystal's structure and ground state.", "r²SCAN+rVV10 puts Cu's and Ag's filled d levels too high, so such a compound's gap is typically 0.6 to 1.1 eV too narrow, and can close.", "With spin–orbit coupling a gap in r²SCAN+rVV10 is usually too narrow, so it needn't be nearer the real one than the gap without."], "caution": "The crystal's structure or ground state is in some doubt; see the notes after the results.", "structure": {"cell": {"a": 4.38, "c": 15.012}, "sites": [["Ag", "4d", 0, 0.5, 0.25], ["Ba", "2a", 0, 0, 0], ["Te", "4e", 0, 0, 0.3756]], "relaxed_in": "r²SCAN+rVV10", "starting_structure": "a calculated one from the Alexandria database"}, "values": {"filled_shells": {"Ag 4d": {"electrons_per_atom": 9.9, "centre_eV": -4.04, "lower_mark_eV": -4.9, "upper_mark_eV": -2.5}, "Ba 5p": {"electrons_per_atom": 6.0, "centre_eV": -13.7, "lower_mark_eV": -13.9, "upper_mark_eV": -13.3}, "Te 5s": {"electrons_per_atom": 1.8, "centre_eV": -10.93, "lower_mark_eV": -11.4, "upper_mark_eV": -8.3}, "Te 5p": {"electrons_per_atom": 5.1, "centre_eV": -2.39, "lower_mark_eV": -4.8, "upper_mark_eV": -0.5}}, "shares_within_0.3_eV_of_the_valence_band_top_percent": {"Te 5p": 76, "Ag 4d": 15, "Ba 5d": 5, "the rest": 3}, "shares_within_0.3_eV_of_the_conduction_band_bottom_percent": {"Ba 5d": 77, "Te 5p": 4, "Te 5s": 1, "Ag 4d": 1, "the rest": 16}, "shares_of_the_highest_filled_state_percent": {"Te 5p": 81, "Ag 4d": 14, "Ba 5d": 4, "the rest": 1}, "shares_of_the_lowest_empty_state_percent": {"Ba 5d": 95, "the rest": 5}}, "ground_state": {"method": "r²SCAN+rVV10", "program": "our DFT code", "energy_above_hull_meV_per_atom": 29, "magnetic_order": "none"}, "notes_on_the_results": {"notes": ["The highest energy at which Ba 5p holds most of the states is −13.46 eV, and the next band begins 1.80 eV above that.", "The remaining notes are on the crystal's structure and ground state.", "The crystal lies 29 meV per atom above another structure of this formula, one from the Materials Project in space group Pnma."]}, "run_times": {"this_property": ["Our DFT code, r²SCAN+rVV10 single point with density of states, 2 runs (5 atoms, 6×6×6 k-mesh, 13×13×13 k-mesh for the density of states): 9 to 11 s each on 16 vCPUs (AMD EPYC).", "Of these, the runs added for the analysis of the shells (methods run: r²SCAN+rVV10) used 2.9 vCPU-minutes.", "Of these, the runs added for the analysis of the band edges (methods run: r²SCAN+rVV10) used 2.4 vCPU-minutes.", "A calculation may also rest on runs that weren't added for it."]}}